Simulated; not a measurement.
{"formula": "PbHfF6", "space_group": "Cmme", "property": "refractive index and optical absorption", "method": {"name": "r²SCAN with spin–orbit coupling, by independent particles, with the shift that would give HSE06's gap without the coupling, and without excitons, local fields or phonons", "program": "dft", "known_error": "In our tests it missed 15 measured gaps of compounds of Tl, Pb or Bi by 0.4 eV on average, mostly too low, and eight refractive indices were 4% too high."}, "notes": ["Each transition is smeared by 0.1 eV, which limits how well an onset is placed.", "In our tests on five halides of Tl or Pb, HSE06's gap with the coupling was 0.4 to 1.0 eV narrower than the measured one.", "The remaining notes are on the crystal's structure and ground state.", "The gap of a halide in r²SCAN is typically 25 to 35% too narrow, by our tests.", "With spin–orbit coupling a gap in r²SCAN is usually too narrow, so it needn't be nearer the real one than the gap without."], "values": {"refractive_index_at_long_wavelengths": 1.69, "electronic_permittivity": 2.86, "refractive_index_at_589_nm": 1.71, "refractive_index_at_589_nm_by_polarisation": {"along a": 1.71, "along b": 1.72, "along c": 1.71}, "birefringence_at_long_wavelengths": 0.013, "birefringence_at_589_nm": 0.013, "abbe_number": 49, "onset_of_direct_absorption_at_1_per_μm_eV": 6.23, "onset_above_band_gap_eV": 0.18, "onset_of_direct_absorption_at_10_per_μm_eV": 6.42, "direct_absorption_at_589_nm_per_μm": 0, "efficiency_of_an_ideal_solar_cell_0.5_μm_thick_by_direct_absorption_percent": 0.0}, "structure": {"cell": {"a": 7.497, "b": 11.19, "c": 5.331}, "sites": [["Pb", "4g", 0, 0.25, 0.4684], ["Hf", "4a", 0.25, 0, 0], ["F", "8m", 0, 0.0698, 0.16], ["F", "16o", 0.1874, 0.1276, 0.7448]], "relaxed_in": "r²SCAN", "starting_structure": "a guess, made by putting other elements into another crystal's structure, and relaxing or resizing it with learned potentials"}, "ground_state": {"method": "r²SCAN", "program": "dft", "energy_above_hull_meV_per_atom": 0, "magnetic_order": "none"}, "notes_on_the_results": {"notes": ["Every transition is moved up by 0.93 eV, which without the coupling would make the least direct gap 6.64 eV, as in HSE06. The coupling narrows r²SCAN's least direct gap by 0.49 eV, to 5.22 eV, which the shift makes 6.15 eV. It narrows r²SCAN's band gap by 0.58 eV, and the same change turns the 6.64 eV in HSE06 into 6.05 eV.", "The polarisations' onsets lie close together: their spread, from where one reaches 1 per μm to where all do, is 0.04 eV.", "Up to 13 eV, the mean ε₂, smoothed by 0.1 eV, has peaks of 2.2 at 6.8 eV and 4.0 at 10.1 eV.", "Without the coupling, by the same functional and shift, absorption would reach 1 per μm at 6.88 eV, which is 0.24 eV above its band gap of 6.64 eV; the spread between polarisations would be 0.52 eV; the index at 589 nm would be 1.70; the Abbe number would be 55.0; a film's efficiency would be 0.0%."]}, "run_times": {"this_property": ["r²SCAN single point, 2 runs (16 atoms): 9 s (54 k-points) and 16 s (192 k-points) on 4 vCPUs (AMD EPYC).", "HSE06 single point with band energies (16 atoms, 36 k-points, bands at 4 k-points): 14 s on 16 vCPUs (AMD EPYC).", "r²SCAN+SOC single point with band energies (16 atoms, 54 k-points, with a search for the band edges over many further k-points): 13 s on 16 vCPUs (AMD EPYC).", "r²SCAN+SOC single point with independent-particle optics (16 atoms, 126 k-points, 3,402-point k-mesh for the optics, 288 bands): 13 min on 16 vCPUs (AMD EPYC).", "r²SCAN single point with independent-particle optics (16 atoms, 126 k-points, 3,402-point k-mesh for the optics, 144 bands): 85 s on 16 vCPUs (AMD EPYC).", "r²SCAN single point with independent-particle optics (16 atoms, 72 k-points, 36-point k-mesh for the optics, 144 bands, k·p interpolation between the k-points): 77 s on 4 vCPUs (AMD EPYC).", "Together these used 4.2 vCPU-hours."]}}